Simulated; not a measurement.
{"formula": "AgBiSe2", "space_group": "R-3m", "property": "point defect", "of": {"defect": "Se on Bi's site"}, "method": {"name": "HSE06 supercell at one k-point, with the atoms held where r²SCAN left them after a search in PBEsol, and corrected for its size", "program": "VASP 6.6.1, with our DFT code for the band gap and the permittivities, our DFT code for the step to the valence-band top, and pydefect 0.10.1 for the correction", "known_error": "This sort of defect wasn't checked systematically, but donors' levels deeper than 0.1 eV were 0.3 eV from measured ones on average, and anion vacancies' 0.5 eV. Any check of this hybrid's levels against measurement, here or in the notes, used r²SCAN's step from the supercell's highest filled level to the valence-band top. None was repeated with the hybrid's own step, which is used here. That step is calculated in our DFT code, and is taken to be the same in VASP."}, "notes": ["Charges from +1 to −1 were calculated, in a supercell of 48 atoms whose images lie 10.9 Å apart. There, at one mean-value k-point, away from Γ, VASP relaxed twelve defect structures with PBEsol, and then, with r²SCAN, the best at each charge that the defect held. A relaxation stops, often at its first step in the second functional, once it is predicted to gain under 4 meV more in the first or 8 meV in the second, and that gain is counted. One that runs out of steps may have up to 50 meV left. The size correction (after Kumagai and Oba) uses a static permittivity of 41 to 105 by axis.", "Only the nearest neighbours are listed, so longer bonds may be left out.", "The remaining notes are on the crystal's structure and ground state.", "A measured crystal that otherwise matches it is reported with a distortion to a lower symmetry, which the calculated one lacks.", "r²SCAN puts Cu's and Ag's filled d levels too high, so such a compound's gap is typically 0.6 to 1.1 eV too narrow, and can close.", "With spin–orbit coupling a gap in r²SCAN is usually too narrow, so it needn't be nearer the real one than the gap without."], "caution": "The crystal's structure or ground state is in some doubt; see the notes after the results.", "structure": {"cell": {"a": 4.171, "c": 19.801}, "sites": [["Ag", "3a", 0, 0, 0], ["Bi", "3b", 0, 0, 0.5], ["Se", "6c", 0, 0, 0.2538]], "relaxed_in": "r²SCAN", "starting_structure": "a measured one from the Crystallography Open Database"}, "values": {"host_band_gap_eV": 0.72, "stable_charges": [1, -1], "further_charges_may_be_stable": true, "transition_levels": [{"charges": "+1/-1", "above_valence_band_eV": 0.21, "below_conduction_band_eV": 0.51}]}, "ground_state": {"method": "r²SCAN", "program": "our DFT code", "energy_above_hull_meV_per_atom": 0, "magnetic_order": "none"}, "notes_on_the_results": {"notes": ["VASP then ran HSE06 on three of the defect's structures and on the perfect cell, with the atoms held. Those are the states that were stable in r²SCAN or might become so, and the hybrid hasn't tested any other charge. The valence-band top is the perfect cell's highest level, moved by HSE06's own step from its k-point to the true top, and the gap of 0.7 eV is HSE06's by our DFT code. These values leave out spin–orbit coupling, which narrows the ground state's gap by 0.28 eV. The step from the perfect cell's highest filled level to the valence-band top is 0.53 eV, by two HSE06 runs in our DFT code on r²SCAN's structures: the perfect supercell at its one k-point, and the crystal's own cell on a k-mesh. Having only one k-point shifts that level, usually downwards through the exact exchange, and counting the step from it cancels that error.", "As the Fermi level rises through the gap, the defect's charge goes from +1 to −1. (+1/−1) lies 0.21 eV above the valence-band top and 0.51 eV below the conduction-band bottom. It takes more than one electron at once, but there the charge 0 lies 0.09 eV higher, so near that a negative U isn't shown.", "Counting from the valence-band top, the study from r²SCAN's energies, in the same gap, has (+1/−1) at 0.31 eV.", "At a charge of +1, it has 5 Se at 2.38 to 3.03 Å, where Bi had 6 Se at 2.96 Å (of which 1 Se is now 3.33 Å away). At a charge of −1, it has 4 Se at 2.65 to 2.77 Å, where Bi had 6 Se at 2.96 Å (of which 2 Se are now 3.43 Å away).", "The remaining notes are on the crystal's structure and ground state.", "The crystal's relaxation began in space group P-3m1 with 12 atoms in the primitive cell, and ended within 0.03 Å of the higher symmetry of space group R-3m.", "Learned potentials relaxed some other structures of this formula and put them higher, and DFT didn't calculate them, so one may still be lower."]}, "run_times": {"this_property": ["Our DFT code, HSE06 single point with band energies (4 atoms, 196 k-points, bands at 7 k-points): 80 s on 16 vCPUs (AMD EPYC).", "Our DFT code, HSE06 single point (4 atoms, 196 k-points): 23 s on 16 vCPUs (AMD EPYC).", "Our DFT code, r²SCAN single point with band energies (4 atoms, 196 k-points, bands at 4 k-points): 7 s on 4 vCPUs (AMD EPYC).", "Our DFT code, r²SCAN DFPT Γ-point phonons, permittivity and Born charges with their ground state (4 atoms, 256 k-points, 1,372-point k-mesh for the density and further k-points of its own for the field's response): 53 s on 16 vCPUs (AMD EPYC).", "pydefect, finite-size charge corrections, 12 runs: 2 to 3 s each on 4 vCPUs, summing to 35 s.", "Our DFT code, HSE06 single point of the perfect supercell for the step to the valence-band top (48 atoms, 1 k-point): 30 s on 16 vCPUs (Intel Xeon).", "Our DFT code, HSE06 single point with band edges for the step to the valence-band top (4 atoms, 196 k-points): 18 s on 16 vCPUs (Intel Xeon).", "Its runs, timed or not, include those on the perfect crystal, and the semilocal search for the defect's structures."]}}